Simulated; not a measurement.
{"material": "Fm-3m TaC(100) on P6/mmm SrAg₅(10-10)", "family": "joints between two conductors", "design": {"substrate": "SrAg5", "film": "TaC", "fit": 1}, "method": "One abrupt interface between two stoichiometric slabs in vacuum, at 0 K, with the film strained to the substrate. Indices are on the axes of each space group's standard setting. Each crystal was relaxed beforehand in r²SCAN+rVV10 in VASP. The learned potential PET-MAD ranked its faces and endings, and with D3 chose the arrangement, and but for magnetic metals and some other magnets set the film's thinning and inner displacements and each slab's far face, which DFT holds as they are. r²SCAN+rVV10 in our DFT code (PAW, 480 eV, dipole correction) relaxed up to 6 Å on each side of the interface, and the same atoms of each slab alone, for up to three pairs of endings. The values are those of the pair with the highest work of separation less the cost of its two cuts, which is the potential's less what the bare slabs gain in DFT.", "check_against_measurements": {"summary": "The works were compared with published values for 30 pairs. The 6 pairs of solid elements, whose values rest on estimated surface energies, were 0.27 J/m² off (root mean square), but the 24 of a metal on a carbide, nitride or boride, mostly measured as liquid drops and then raised by 28% (the median by which the solid metals' calculated surface energies exceed their liquids' measured surface tensions), were 1.3 J/m² too high on average, and their differences hardly beat predicting none (1.15 against 1.26 J/m²). The work functions of 41 faces, nearly all of elements, were 0.31 eV off, and 0.11 eV too low on average. Works between other compounds, and the distance, are unchecked. About a fifth of the library was added after this comparison: most of its magnets, ordered alloys and semimetals, every crystal of over 24 atoms, and those with Pr, Nd or a noble gas.", "properties": {"work of separation": {"bar": "missed, with an error in a change of 1.18 J/m², against a bar of 0.45 and 1.44 for predicting no change", "least_change_taken_as_resolved": "1.45 J/m²"}, "contact potential": {"bar": "missed, with an error in a change of 0.41 eV, against a bar of 0.30 and 0.82 for predicting no change", "least_change_taken_as_resolved": "0.45 eV"}}}, "warnings": ["Nothing tests how far the two crystals would react in time, or whether this interface could be grown. Other faces, endings or oxygen contents can give very different values."], "substrate": {"formula": "SrAg5", "space_group": "P6/mmm", "lattice_lengths_A": [5.697, 5.697, 4.548], "face": "(10-10)", "cells_in_the_ending": 1, "outer_planes_before_relaxing": "SrAg, Ag at 1.6 Å, Ag₂ at 2.5 Å", "on_the_relaxed_bare_face": "each element's outermost atom lies at a depth of 0.0 Å for Ag and 0.0 Å for Sr", "bare_work_function_eV": 3.1}, "film": {"formula": "TaC", "space_group": "Fm-3m", "lattice_lengths_A": [4.455, 4.455, 4.455], "face": "(100)", "cells_in_the_ending": 1, "outer_planes_before_relaxing": "TaC, TaC at 2.2 Å", "on_the_relaxed_bare_face": "each element's outermost atom lies at a depth of 0.0 Å for C and 0.2 Å for Ta", "note": "The lattice lengths are the unstrained crystal's, and the bare levels the strained film's.", "bare_work_function_eV": 3.64}, "fit": "8 cells of TaC(100) on 3 of SrAg₅(10-10), with [001] along [0001], in 77.7 Å² and 150 atoms; the film is strained by +2.1% and −4.1% in the plane and +0.4% along its normal", "values": {"work_of_separation_J_per_m2": 1.4, "shortest_distance_across_A": 2.43, "contact_potential_eV": 0.53}, "standard_errors": {}, "definitions": {"work_of_separation_J_per_m2": "The energy to part the interface into two relaxed slabs, with the film still strained.", "shortest_distance_across_A": "The shortest distance between an atom of the substrate and one of the film.", "contact_potential_eV": "The film's work function less the substrate's, on the bare faces that join."}, "search": ["the learned potential PET-MAD, with D3's dispersion, relaxed 32 placings of 2 pairs of endings, and has a work of separation of 1.49 J/m² for this one", "SrAg₅ ends, before relaxing and in one cell of its face, in SrAg, Ag at 1.6 Å, Ag₂ at 2.5 Å", "TaC ends, before relaxing and in one cell of its face, in TaC, TaC at 2.2 Å"], "other_endings": ["in the same DFT with SrAg₅ ending in Ag, Ag₂ at 0.8 Å, Ag at 1.6 Å, which ranks 0.05 J/m² behind: contact potential −0.53 eV and work of separation 1.35 J/m², with a bare work function of 4.17 eV for SrAg₅ and C–Ag nearest across (its joined cell's furthest atom, of Ag, moved 0.55 Å)"], "bonding": "shortest distance across 2.43 Å (C–Ag, the film's atom first); contacts within 1.17 times their covalent radii and 0.7 Å of both atoms' shortest: C–Ag 3.9 per nm² at 2.43–2.49 Å, C–Sr 3.9 per nm² at 2.73–2.85 Å, Ta–Ag 6.4 per nm² at 2.93–3.11 Å, Ta–Sr 6.4 per nm² at 3.28–3.37 Å", "structure": {"cell_A": [[4.548, 0.0, 0.0], [0.0, 17.091, 0.0], [0.0, 0.0, 40.32]], "symbols": "Ag Ag Ag Ag Sr Ag Ag Ag Ag Ag Sr Ag Ag Ag Ag Ag Sr Ag Ag Ag Ag Ag Sr Ag Ag Ag Ag Ag Sr Ag Ag Ag Ag Ag Sr Ag Ag Ag Ag Ag Sr Ag Ag Ag Ag Ag Sr Ag Ag Ag Ag Ag Sr Ag Ta C Ta C Ta C Ta C Ta C Ta C Ta C Ta C Ta C Ta C Ta C Ta C Ta C Ta C Ta C Ta C Ta C Ta C Ta C Ta C Ta C Ta C Ta C Ta C Ta C Ta C Ta C Ta C Ta C Ta C Ta C Ta C Ta C Ta C Ta C Ta C Ta C Ta C Ta C Ta C Ta C Ta C Ta C Ta C Ta C Ta C Ta C Ta C", "substrate_atoms": 54, "positions_from_the_learned_potential_A": [[4.54, 0.0, 6.81], [2.27, 1.39, 7.55], [2.27, 4.32, 7.55], [4.54, 2.85, 8.16], [4.54, 0.0, 9.93], [2.27, 2.85, 9.93], [0.0, 2.85, 11.55], [2.27, 4.27, 12.37], [2.27, 1.42, 12.37], [0.0, 5.7, 13.19], [0.0, 2.85, 14.84], [2.27, 0.0, 14.84], [4.52, 17.08, 16.41], [2.15, 1.43, 17.31], [2.15, 4.27, 17.32], [4.37, 2.85, 18.06], [4.26, 0.05, 19.56], [1.93, 2.84, 19.84], [4.54, 5.7, 6.81], [2.27, 7.08, 7.55], [2.27, 10.01, 7.55], [4.54, 8.55, 8.16], [4.54, 5.7, 9.93], [2.27, 8.55, 9.93], [0.0, 8.55, 11.55], [2.27, 9.97, 12.37], [2.27, 7.12, 12.37], [0.0, 11.39, 13.19], [0.0, 8.55, 14.84], [2.27, 5.7, 14.84], [4.53, 5.71, 16.41], [2.3, 7.12, 17.33], [2.36, 9.96, 17.29], [0.1, 8.53, 18.11], [4.3, 5.65, 19.56], [2.48, 8.68, 19.85], [4.54, 11.39, 6.81], [2.27, 12.78, 7.55], [2.27, 15.71, 7.55], [4.54, 14.24, 8.16], [4.54, 11.39, 9.93], [2.27, 14.24, 9.93], [0.0, 14.24, 11.55], [2.27, 15.67, 12.37], [2.27, 12.82, 12.37], [0.0, 17.09, 13.19], [0.0, 14.24, 14.84], [2.27, 11.39, 14.84], [0.04, 11.4, 16.4], [2.36, 12.83, 17.29], [2.3, 15.66, 17.33], [0.09, 14.26, 18.13], [0.31, 11.39, 19.53], [2.46, 14.11, 19.85], [1.04, 15.64, 33.27], [1.04, 13.5, 33.51], [3.31, 15.64, 31.13], [1.04, 15.64, 31.21], [1.04, 15.64, 28.95], [1.04, 0.68, 28.95], [3.34, 15.64, 26.7], [1.06, 15.64, 26.75], [1.01, 15.64, 24.55], [3.28, 15.64, 24.49], [3.3, 15.63, 22.43], [1.03, 15.66, 22.14], [1.04, 2.82, 33.27], [1.04, 0.68, 33.51], [3.31, 2.82, 31.13], [1.04, 2.82, 31.21], [1.04, 2.82, 28.95], [1.04, 4.96, 28.95], [3.35, 2.82, 26.68], [1.07, 2.82, 26.74], [1.09, 2.82, 24.55], [3.37, 2.82, 24.44], [3.44, 2.82, 22.35], [1.13, 2.82, 22.09], [3.32, 0.68, 33.27], [3.32, 15.64, 33.51], [1.04, 0.68, 31.13], [3.31, 0.68, 31.21], [3.31, 0.68, 28.95], [3.31, 2.82, 28.95], [1.03, 0.68, 26.71], [3.31, 0.69, 26.74], [3.4, 0.69, 24.52], [1.12, 0.68, 24.5], [1.14, 0.69, 22.45], [3.39, 0.67, 22.14], [1.04, 7.09, 33.27], [1.04, 4.96, 33.51], [3.31, 7.09, 31.13], [1.04, 7.09, 31.21], [1.04, 7.09, 28.95], [1.04, 9.23, 28.95], [3.34, 7.09, 26.7], [1.05, 7.09, 26.75], [1.0, 7.1, 24.54], [3.28, 7.09, 24.49], [3.29, 7.11, 22.43], [1.02, 7.07, 22.14], [3.32, 4.96, 33.27], [3.32, 2.82, 33.51], [1.04, 4.96, 31.13], [3.31, 4.96, 31.21], [3.31, 4.96, 28.95], [3.31, 7.09, 28.95], [1.04, 4.96, 26.71], [3.31, 4.96, 26.74], [3.39, 4.95, 24.52], [1.11, 4.95, 24.5], [1.14, 4.95, 22.45], [3.39, 4.97, 22.13], [1.04, 11.37, 33.27], [1.04, 9.23, 33.51], [3.31, 11.36, 31.13], [1.04, 11.36, 31.21], [1.04, 11.37, 28.95], [1.04, 13.5, 28.95], [3.33, 11.37, 26.7], [1.04, 11.37, 26.73], [0.94, 11.36, 24.51], [3.22, 11.36, 24.48], [3.2, 11.37, 22.43], [0.95, 11.37, 22.15], [3.32, 9.23, 33.27], [3.32, 7.09, 33.51], [1.04, 9.23, 31.13], [3.31, 9.23, 31.21], [3.31, 9.23, 28.95], [3.31, 11.37, 28.95], [1.0, 9.23, 26.69], [3.28, 9.23, 26.74], [3.28, 9.23, 24.55], [1.0, 9.23, 24.45], [0.96, 9.21, 22.37], [3.26, 9.24, 22.09], [3.32, 13.5, 33.27], [3.32, 11.37, 33.51], [1.04, 13.5, 31.13], [3.31, 13.5, 31.21], [3.31, 13.5, 28.95], [3.31, 15.64, 28.95], [1.0, 13.5, 26.69], [3.28, 13.5, 26.74], [3.29, 13.5, 24.55], [1.01, 13.5, 24.45], [0.97, 13.52, 22.38], [3.26, 13.49, 22.09]], "relaxed_positions_A": [[4.54, 0.0, 6.81], [2.27, 1.39, 7.55], [2.27, 4.32, 7.55], [4.54, 2.85, 8.16], [4.54, 0.0, 9.93], [2.27, 2.85, 9.93], [0.0, 2.85, 11.55], [2.27, 4.27, 12.37], [2.27, 1.42, 12.37], [0.0, 5.7, 13.19], [0.0, 2.85, 14.84], [2.27, 0.0, 14.84], [4.52, 17.07, 16.41], [2.14, 1.42, 17.35], [2.14, 4.28, 17.35], [4.36, 2.85, 18.09], [4.24, 0.04, 19.58], [1.94, 2.84, 19.87], [4.54, 5.7, 6.81], [2.27, 7.08, 7.55], [2.27, 10.01, 7.55], [4.54, 8.55, 8.16], [4.54, 5.7, 9.93], [2.27, 8.55, 9.93], [0.0, 8.55, 11.55], [2.27, 9.97, 12.37], [2.27, 7.12, 12.37], [0.0, 11.39, 13.19], [0.0, 8.55, 14.84], [2.27, 5.7, 14.84], [4.52, 5.71, 16.41], [2.31, 7.13, 17.35], [2.37, 9.97, 17.32], [0.1, 8.54, 18.13], [4.27, 5.66, 19.58], [2.46, 8.66, 19.87], [4.54, 11.39, 6.81], [2.27, 12.78, 7.55], [2.27, 15.71, 7.55], [4.54, 14.24, 8.16], [4.54, 11.39, 9.93], [2.27, 14.24, 9.93], [0.0, 14.24, 11.55], [2.27, 15.67, 12.37], [2.27, 12.82, 12.37], [0.0, 17.09, 13.19], [0.0, 14.24, 14.84], [2.27, 11.39, 14.84], [0.05, 11.39, 16.4], [2.37, 12.82, 17.32], [2.3, 15.65, 17.35], [0.1, 14.25, 18.13], [0.35, 11.39, 19.55], [2.45, 14.12, 19.87], [1.05, 15.64, 33.32], [1.05, 13.5, 33.56], [3.32, 15.64, 31.18], [1.04, 15.64, 31.26], [1.04, 15.64, 29.0], [1.04, 0.69, 29.0], [3.32, 15.64, 26.73], [1.04, 15.64, 26.8], [1.03, 15.64, 24.58], [3.31, 15.64, 24.52], [3.3, 15.63, 22.44], [1.03, 15.66, 22.18], [1.05, 2.82, 33.32], [1.05, 0.69, 33.56], [3.32, 2.82, 31.18], [1.04, 2.82, 31.26], [1.04, 2.82, 29.0], [1.04, 4.96, 29.0], [3.33, 2.82, 26.73], [1.06, 2.82, 26.8], [1.09, 2.82, 24.6], [3.36, 2.82, 24.5], [3.43, 2.82, 22.39], [1.11, 2.82, 22.16], [3.32, 0.69, 33.32], [3.32, 15.64, 33.56], [1.04, 0.68, 31.18], [3.32, 0.68, 31.26], [3.32, 0.69, 29.0], [3.32, 2.82, 29.0], [1.05, 0.68, 26.74], [3.33, 0.69, 26.8], [3.36, 0.69, 24.58], [1.08, 0.69, 24.52], [1.13, 0.7, 22.46], [3.38, 0.68, 22.2], [1.05, 7.1, 33.32], [1.05, 4.96, 33.56], [3.32, 7.09, 31.18], [1.04, 7.09, 31.26], [1.04, 7.1, 29.0], [1.04, 9.23, 29.0], [3.32, 7.09, 26.73], [1.04, 7.1, 26.8], [1.03, 7.09, 24.58], [3.31, 7.1, 24.52], [3.29, 7.11, 22.44], [1.02, 7.07, 22.18], [3.32, 4.96, 33.32], [3.32, 2.82, 33.56], [1.04, 4.96, 31.18], [3.32, 4.96, 31.26], [3.32, 4.96, 29.0], [3.32, 7.1, 29.0], [1.05, 4.96, 26.74], [3.33, 4.96, 26.8], [3.36, 4.96, 24.58], [1.08, 4.96, 24.52], [1.13, 4.95, 22.45], [3.38, 4.97, 22.2], [1.05, 11.37, 33.32], [1.05, 9.23, 33.56], [3.32, 11.37, 31.18], [1.04, 11.37, 31.26], [1.04, 11.37, 29.0], [1.04, 13.5, 29.0], [3.3, 11.37, 26.73], [1.03, 11.37, 26.8], [0.99, 11.37, 24.56], [3.27, 11.37, 24.51], [3.22, 11.37, 22.44], [0.97, 11.37, 22.21], [3.32, 9.23, 33.32], [3.32, 7.09, 33.56], [1.04, 9.23, 31.18], [3.32, 9.23, 31.26], [3.32, 9.23, 29.0], [3.32, 11.37, 29.0], [1.03, 9.23, 26.73], [3.3, 9.23, 26.79], [3.29, 9.23, 24.59], [1.01, 9.23, 24.5], [0.97, 9.21, 22.4], [3.27, 9.24, 22.14], [3.32, 13.5, 33.32], [3.32, 11.37, 33.56], [1.04, 13.5, 31.18], [3.32, 13.5, 31.26], [3.32, 13.5, 29.0], [3.32, 15.64, 29.0], [1.03, 13.51, 26.73], [3.3, 13.5, 26.79], [3.29, 13.5, 24.59], [1.02, 13.5, 24.5], [0.97, 13.53, 22.4], [3.27, 13.5, 22.13]], "largest_force_eV_per_A": 0.05}, "run_times": ["structure search with the learned potential PET-MAD and D3 (150 atoms): 177 s on 16 vCPUs (Intel Xeon).", "r²SCAN+rVV10 relaxation of a slab in our DFT code, 5 runs (54 to 150 atoms): 69 to 1,283 s each on 16 vCPUs (Intel Xeon).", "r²SCAN+rVV10 single point of a slab in our DFT code, 5 runs (54 to 150 atoms): 62 to 551 s each on 16 vCPUs (Intel Xeon)."]}